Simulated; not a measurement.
{"formula": "RbMnPaSe4", "space_group": "P2_1/m", "property": "magnetic ground state among collinear orders", "method": {"name": "r²SCAN+rVV10", "program": "dft", "known_error": "On insulators without a U in our tests, it told rightly whether a magnet has a net moment or is an antiferromagnet in 124 of 135, missed measured ordered moments by 0.4 μB on average, and gave an order to 9 of 22 that really have none. Its competing phases and elements may have used any of our builds. Put on one zero, their energies agreed within 0.13 meV per atom in nine of ten, but about one magnetic run in fifty ended in another state."}, "notes": ["The moments are spins alone, and a site's is that within a sphere whose radius is about 0.4 of its atom's shortest bond.", "The values with spin–orbit coupling rest on a further run, with no atom moved and the spins started along c. All the others leave it out.", "Few compounds of Pa have been made, so a missing competing phase is likelier than usual.", "Without a U, the gap in r²SCAN+rVV10 of a compound with moments on an open d shell can be several times too narrow.", "With spin–orbit coupling a gap in r²SCAN+rVV10 is usually too narrow, so it needn't be nearer the real one than the gap without."], "caution": "Some of these results are doubtful; see the notes after them.", "structure": {"cell": {"a": 6.72, "b": 6.801, "c": 9.361, "beta": 110.34}, "sites": [["Rb", "2e", 0.261, 0.25, 0.4503], ["Mn", "2e", 0.7255, 0.25, 0.8296], ["Pa", "2e", 0.269, 0.25, 0.9458], ["Se", "2e", 0.937, 0.25, 0.6664], ["Se", "2e", 0.9709, 0.25, 0.0902], ["Se", "4f", 0.4647, 0.515, 0.8]], "relaxed_in": "r²SCAN+rVV10", "starting_structure": "a calculated one from the Alexandria database"}, "values": {"magnetic_order": "antiferromagnetic", "kind_of_order_is_decided_in_this_method": true, "net_moment_μB_per_formula_unit": 0.0, "site_moments_μB": {"Mn": [3.97, -3.97], "Pa": [0.19, -0.19]}, "with_spin_orbit": {"sizes_of_spin_moments_μB": {"Mn": 3.97, "Pa": 0.16}}, "without_it_on_the_same_k_points": {"sizes_of_spin_moments_μB": {"Mn": 3.97, "Pa": 0.19}}, "list_of_orders": [{"order": "spins opposed in all of the Mn–Pa pairs at 3.99 Å, all of the Mn–Mn pairs at 5.21 Å, none at 6.77 Å and none at 6.80 Å", "energy_meV_per_magnetic_atom": -2.6}, {"order": "the ground state's order (spins opposed in all of the Mn–Pa pairs at 3.99 Å, all of the Mn–Mn pairs at 5.21 Å, all at 6.77 Å and none at 6.80 Å)", "energy_meV_per_magnetic_atom": -2.5}, {"order": "spins opposed in half of the Mn–Pa pairs at 3.99 Å, half of the Mn–Mn pairs at 5.21 Å, half at 6.77 Å and all at 6.80 Å", "energy_meV_per_magnetic_atom": -1.9}, {"order": "parallel spins (0.4 μB on Pa)", "energy_meV_per_magnetic_atom": 0}]}, "ground_state": {"method": "r²SCAN+rVV10", "program": "dft", "energy_above_hull_meV_per_atom": 64}, "notes_on_the_results": {"notes": ["By their coarse meshes of k-points, the list's energies can be several meV off.", "Spins are parallel out to 3.59 Å, and opposed in all of the Mn–Pa pairs at 3.99 Å and in all of the Pa–Pa pairs at 4.48 Å. The spins form alternating (010) layers, 3.4 Å apart.", "This is the lowest state found from 19 collinear starts. The list's distances and energies, per Mn or Pa atom, are from rougher runs with fewer k-points, on the structure relaxed from parallel spins. With the full k-points, and relaxed only where that promised a gain, this state lies 2.6 meV per Mn or Pa atom below parallel spins. Relaxing this order promised next to no gain, so its structure is the one to which the parallel start relaxed. The list leaves out further states, from −1.4 up."]}}